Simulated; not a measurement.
{"material": "amorphous SiO₂/largely crystalline HfO₂ with an oxide layer of 50% Be and 50% Ti", "family": "dipole layers between amorphous silica and largely crystalline hafnia", "design": {"dopant": "Ti", "codopant": "Be", "share": 50}, "added_cations_1e14_per_cm2": {"Be": 3.63, "Ti": 3.63}, "method": "Learned potentials made this structure. NEP89 quenched the two films, and PET-MAD relaxed them, and then, with every mass set to 25 u, melted the middle of the stack at 5000 K, held it at 3200 K for 4.5 ps, cooled it to 1400 K in 9 ps and then to 100 K, and relaxed it. r²SCAN at 500 eV (PAW, Γ point, dipole correction) then relaxed it for up to 12 steps, towards 0.12 eV/Å. Atoms tagged 0 stayed where the potentials put them, and those tagged 2 moved as one body. The undoped stacks' and crystalline oxides' values were calculated beforehand in the DFT code, with the same PAW files. A threshold shift is the vacuum step of a blank, which is the same stack with a layer of HfO₂, less this stack's.", "check_against_measurements": "This method missed its check: for six elements, differences between mean shifts were 0.32 V off, where 0.25 was allowed and predicting no change gives 0.44. That supports a large change's direction, and not its size. The other quantities are unchecked. No measured shift was compared for Be. Measured with Ti alone, in other stacks: about +0.25 V for 1 nm of its oxide (Maeng et al., Applied Physics Letters 96, 082905, 2010).", "limits": "There is no silicon channel, gate metal or fixed charge, and the layer was put at the interface by hand. The potentials have no explicit long-range electrostatics. PET-MAD's energies favour large dipoles more than r²SCAN's do, so it probably exaggerates differences between layers. The slab's free faces can set its gap. The melt's height is fixed by an assumed volume for each oxide, which the added thickness mostly repeats.", "note": "This is one small glass. Its step scatters from glass to glass by 0.6 to 1.2 V, depending on the layer, so only the mean of many is a prediction. A state's shares are as the DFT code divides it among the atoms, and another division would give other shares.", "zero_of_the_shifts": "The blank only adds HfO₂ to HfO₂, which should shift nothing, yet its vacuum step lies 0.26 ± 0.05 V from that of the stack with no layer, for an unknown cause. So the zero of these shifts is unsure by about that much, and those from the blank were mostly more negative than the measured ones.", "threshold_shift_of_all_cells_V": {"mean": 0.081, "standard_error": 0.068, "cells": 128, "mean_from_the_stack_with_no_layer": 0.345}, "r2SCAN": {"vacuum_step_hafnia_less_silica_eV": -2.03, "slab_gap_eV": 2.457, "highest_filled_state_shares": {"O": 0.94, "Si": 0.03, "Hf": 0.0, "Ti": 0.01, "Be": 0.02}, "lowest_empty_state_shares": {"O": 0.18, "Si": 0.02, "Hf": 0.0, "Ti": 0.8, "Be": 0.0}, "threshold_shift_V": 0.34, "largest_force_left_eV_per_angstrom": 0.115, "dopants": {"Be": {"effective_coordination_number": 3.25, "oxygen_bond_angstrom": 1.604, "share_of_its_oxygens_on_Si": 0.69, "share_of_its_oxygens_on_Hf": 0.46}, "Ti": {"effective_coordination_number": 4.26, "oxygen_bond_angstrom": 1.877, "share_of_its_oxygens_on_Si": 0.42, "share_of_its_oxygens_on_Hf": 0.63}}, "Si_O_Si_bridges": 39, "oxygens_on_one_Si": 18, "O_O_bonds": 0}, "structure_from_the_learned_potentials": {"cell_angstrom": [10.5, 10.5, 28.0], "elements": "O O O O O O O O O Si O O Si Si O Si Si Si O O O O O O O Si O O O O O Si O O O O O O O O O O Si Si Si O Si O O O Si O O O Si Si O O Si Si Si O Si O Si Si O O Si O Si Si O Hf O O O O O O O Hf Hf O O O Hf Hf O Hf O O O Hf Hf O Hf O O O Hf O O O O O O Hf O O O O Hf O O Hf O Hf Hf O O O O Hf O Hf O O O O O Hf O Hf Hf O Hf Hf O Hf O Hf O O O O O O O O O Ti Be O O Be Ti Ti Be Be O O O Ti", "tags": "10010001001010111010110111011000110111100011001000000010111011111011000022212112122111212112221111111212121121222111112212211211122222122122212211111111111111111111", "positions_angstrom": [[2.392, 2.237, 10.46], [7.977, 2.748, 6.794], [0.426, 9.484, 7.377], [10.151, 7.736, 13.731], [2.584, 2.646, 5.667], [4.185, 0.449, 6.128], [9.515, 9.741, 5.19], [1.38, 5.814, 9.643], [2.039, 4.202, 7.693], [7.746, 1.691, 7.99], [10.436, 9.926, 14.974], [6.371, 1.012, 7.533], [2.648, 0.985, 9.415], [0.568, 9.525, 5.75], [5.708, 2.393, 14.699], [5.251, 4.951, 9.639], [9.318, 7.023, 12.464], [9.56, 9.828, 8.164], [6.581, 9.588, 10.126], [1.297, 8.131, 5.253], [8.951, 5.952, 9.956], [4.194, 0.491, 9.661], [8.597, 4.931, 5.553], [0.039, 6.247, 11.767], [7.64, 2.094, 9.575], [1.662, 3.504, 14.318], [0.085, 3.268, 6.165], [5.595, 6.152, 10.727], [6.088, 8.33, 12.297], [8.351, 9.051, 7.409], [9.152, 0.88, 7.994], [5.559, 10.349, 6.786], [1.984, 5.11, 14.32], [0.034, 3.795, 10.579], [2.138, 6.81, 7.428], [1.752, 10.246, 9.964], [9.785, 9.551, 9.76], [10.365, 1.259, 11.025], [6.246, 7.616, 17.478], [9.245, 4.48, 8.137], [2.243, 1.184, 7.819], [7.773, 6.522, 7.504], [10.485, 5.364, 10.391], [4.956, 7.401, 11.552], [9.147, 3.828, 6.628], [1.614, 5.299, 5.37], [4.26, 1.888, 14.007], [8.038, 7.598, 5.167], [1.598, 0.23, 5.417], [6.657, 4.666, 8.764], [1.607, 3.85, 6.175], [4.051, 5.562, 8.687], [10.165, 6.702, 6.533], [6.602, 9.758, 5.646], [0.386, 10.214, 10.785], [1.216, 6.734, 6.093], [1.676, 4.115, 17.262], [8.191, 3.771, 14.745], [5.032, 9.577, 9.594], [2.69, 1.112, 6.25], [7.162, 2.602, 15.319], [8.295, 6.16, 13.347], [7.277, 9.157, 11.553], [4.269, 8.414, 10.444], [0.626, 9.035, 13.795], [8.066, 5.465, 8.684], [4.738, 3.626, 10.307], [3.988, 0.377, 14.441], [8.619, 6.443, 6.131], [5.19, 9.317, 8.018], [2.451, 5.576, 8.441], [8.099, 9.102, 5.797], [5.497, 4.008, 21.016], [4.028, 7.508, 22.403], [2.732, 2.261, 22.778], [4.027, 6.065, 18.467], [5.174, 9.258, 22.828], [9.506, 6.262, 18.574], [8.252, 1.385, 14.826], [8.027, 4.01, 20.826], [4.283, 2.157, 12.454], [6.614, 5.758, 21.306], [1.363, 2.261, 21.303], [1.915, 2.295, 19.076], [9.43, 2.182, 19.006], [10.237, 6.004, 15.809], [1.365, 9.26, 21.301], [0.286, 9.344, 17.465], [10.426, 2.258, 22.83], [2.986, 0.44, 18.701], [6.936, 5.59, 19.091], [2.733, 9.263, 22.775], [2.731, 5.764, 22.777], [4.028, 0.508, 22.406], [8.121, 3.835, 18.655], [4.72, 0.976, 17.818], [3.002, 4.222, 18.716], [4.195, 8.642, 15.778], [1.377, 7.554, 17.223], [7.012, 2.864, 16.923], [5.417, 9.409, 17.19], [2.778, 7.51, 20.818], [1.555, 9.314, 19.182], [5.172, 5.757, 22.828], [1.651, 0.486, 17.221], [7.982, 5.761, 22.782], [9.627, 0.591, 17.116], [3.184, 6.684, 14.497], [0.247, 4.011, 21.016], [6.832, 9.382, 19.189], [0.248, 7.51, 21.015], [10.426, 9.26, 22.828], [9.278, 7.51, 22.408], [9.039, 8.341, 16.721], [6.795, 2.212, 19.178], [5.629, 5.608, 17.215], [0.445, 2.861, 15.331], [0.414, 2.324, 17.471], [4.026, 4.007, 22.406], [8.028, 0.51, 20.824], [9.685, 3.994, 17.438], [7.984, 2.262, 22.783], [8.029, 7.509, 20.824], [8.52, 6.811, 15.219], [1.608, 5.767, 19.211], [6.615, 2.26, 21.308], [3.998, 9.114, 18.601], [9.393, 9.284, 18.968], [4.505, 5.833, 15.624], [2.777, 0.51, 20.82], [5.5, 0.51, 21.016], [9.28, 0.508, 22.407], [0.249, 0.51, 21.012], [1.363, 5.761, 21.302], [2.704, 7.529, 18.733], [5.174, 2.259, 22.833], [6.616, 9.259, 21.306], [8.212, 0.471, 18.694], [5.502, 7.509, 21.015], [9.278, 4.009, 22.41], [7.983, 9.262, 22.781], [8.014, 7.622, 18.626], [2.775, 4.01, 20.822], [10.425, 5.76, 22.831], [8.558, 8.164, 11.6], [0.819, 3.018, 12.968], [7.845, 0.125, 12.017], [7.449, 5.672, 16.407], [0.604, 9.596, 12.264], [3.966, 6.894, 12.733], [8.586, 2.784, 12.383], [8.496, 10.011, 15.541], [3.437, 9.563, 14.803], [3.05, 2.78, 14.68], [7.167, 10.459, 16.86], [5.66, 2.335, 17.924], [8.479, 1.589, 11.105], [0.277, 5.614, 17.429], [0.88, 2.71, 11.239], [3.89, 2.695, 11.114], [7.708, 8.761, 14.653], [4.795, 3.705, 17.935], [2.155, 8.644, 14.264], [9.442, 2.734, 13.996]]}, "structure_after_r2SCAN": {"cell_angstrom": [10.5, 10.5, 28.0], "elements": "O O O O O O O O O Si O O Si Si O Si Si Si O O O O O O O Si O O O O O Si O O O O O O O O O O Si Si Si O Si O O O Si O O O Si Si O O Si Si Si O Si O Si Si O O Si O Si Si O Hf O O O O O O O Hf Hf O O O Hf Hf O Hf O O O Hf Hf O Hf O O O Hf O O O O O O Hf O O O O Hf O O Hf O Hf Hf O O O O Hf O Hf O O O O O Hf O Hf Hf O Hf Hf O Hf O Hf O O O O O O O O O Ti Be O O Be Ti Ti Be Be O O O Ti", "tags": "10010001001010111010110111011000110111100011001000000010111011111011000022212112122111212112221111111212121121222111112212211211122222122122212211111111111111111111", "positions_angstrom": [[2.406, 2.298, 10.423], [7.977, 2.748, 6.794], [0.426, 9.484, 7.377], [10.024, 7.898, 13.657], [2.584, 2.646, 5.667], [4.185, 0.449, 6.128], [9.515, 9.741, 5.19], [1.4, 5.862, 9.656], [2.039, 4.202, 7.693], [7.746, 1.691, 7.99], [10.344, 10.063, 14.942], [6.371, 1.012, 7.533], [2.652, 1.027, 9.403], [0.568, 9.525, 5.75], [5.661, 2.516, 14.555], [5.257, 4.973, 9.656], [9.254, 7.114, 12.397], [9.56, 9.828, 8.164], [6.574, 9.716, 10.108], [1.297, 8.131, 5.253], [8.948, 5.988, 9.941], [4.208, 0.574, 9.638], [8.597, 4.931, 5.553], [-0.003, 6.312, 11.768], [7.611, 2.144, 9.55], [1.653, 3.565, 14.208], [0.085, 3.268, 6.165], [5.624, 6.228, 10.679], [6.063, 8.421, 12.251], [8.351, 9.051, 7.409], [9.152, 0.88, 7.994], [5.559, 10.349, 6.786], [2.0, 5.152, 14.222], [0.032, 3.865, 10.537], [2.138, 6.81, 7.428], [1.773, 10.293, 9.985], [9.794, 9.569, 9.751], [10.353, 1.352, 10.903], [6.133, 7.962, 17.167], [9.245, 4.48, 8.137], [2.243, 1.184, 7.819], [7.773, 6.522, 7.504], [10.489, 5.43, 10.38], [4.962, 7.477, 11.477], [9.147, 3.828, 6.628], [1.614, 5.299, 5.37], [4.235, 1.867, 14.018], [8.038, 7.598, 5.167], [1.598, 0.23, 5.417], [6.657, 4.666, 8.764], [1.607, 3.85, 6.175], [4.051, 5.562, 8.687], [10.165, 6.702, 6.533], [6.602, 9.758, 5.646], [0.369, 10.3, 10.735], [1.216, 6.734, 6.093], [1.544, 4.442, 17.082], [8.103, 3.979, 14.6], [5.032, 9.658, 9.57], [2.69, 1.112, 6.25], [7.1, 2.799, 15.182], [8.198, 6.3, 13.29], [7.26, 9.251, 11.52], [4.265, 8.491, 10.395], [0.512, 9.175, 13.745], [8.066, 5.465, 8.684], [4.758, 3.693, 10.444], [4.139, 0.377, 14.724], [8.619, 6.443, 6.131], [5.19, 9.317, 8.018], [2.451, 5.576, 8.441], [8.099, 9.102, 5.797], [5.346, 4.364, 20.817], [3.877, 7.864, 22.205], [2.581, 2.617, 22.58], [3.813, 6.41, 18.146], [5.023, 9.614, 22.63], [9.234, 6.352, 18.473], [8.205, 1.608, 14.678], [7.876, 4.365, 20.627], [4.169, 1.912, 12.439], [6.463, 6.114, 21.108], [1.212, 2.617, 21.105], [1.786, 2.628, 18.885], [9.263, 2.545, 18.808], [10.117, 6.269, 15.671], [1.214, 9.616, 21.102], [0.114, 9.671, 17.309], [10.274, 2.614, 22.631], [2.87, 0.777, 18.5], [6.695, 6.002, 18.949], [2.582, 9.619, 22.577], [2.58, 6.12, 22.579], [3.876, 0.864, 22.207], [8.03, 4.306, 18.413], [4.601, 1.311, 17.635], [2.863, 4.551, 18.524], [4.019, 8.526, 15.559], [1.143, 7.87, 17.093], [6.935, 3.077, 16.769], [5.207, 9.715, 16.784], [2.626, 7.866, 20.62], [1.422, 9.661, 19.0], [5.021, 6.113, 22.63], [1.51, 0.794, 17.049], [7.831, 6.117, 22.584], [9.454, 0.898, 16.958], [3.182, 6.776, 14.37], [0.096, 4.366, 20.818], [6.662, 9.695, 18.984], [0.097, 7.866, 20.817], [10.275, 9.616, 22.63], [9.127, 7.865, 22.21], [8.87, 8.563, 16.602], [6.637, 2.564, 19.014], [5.485, 5.924, 17.052], [0.382, 3.028, 15.204], [0.266, 2.594, 17.328], [3.875, 4.363, 22.208], [7.877, 0.866, 20.626], [9.586, 4.265, 17.182], [7.833, 2.617, 22.585], [7.878, 7.864, 20.626], [8.364, 6.997, 15.146], [1.449, 6.093, 19.017], [6.464, 2.616, 21.11], [3.81, 9.429, 18.2], [9.218, 9.616, 18.794], [4.6, 5.882, 15.316], [2.626, 0.866, 20.621], [5.348, 0.866, 20.818], [9.129, 0.864, 22.209], [0.098, 0.866, 20.814], [1.212, 6.117, 21.104], [2.519, 7.873, 18.531], [5.023, 2.614, 22.635], [6.464, 9.615, 21.107], [8.01, 0.84, 18.5], [5.35, 7.864, 20.817], [9.126, 4.365, 22.212], [7.832, 9.618, 22.583], [7.828, 7.952, 18.442], [2.624, 4.366, 20.624], [10.274, 6.116, 22.632], [8.511, 8.23, 11.496], [0.829, 3.067, 12.862], [7.869, 0.199, 12.008], [7.408, 5.816, 16.452], [0.491, 9.773, 12.245], [3.914, 6.99, 12.607], [8.568, 2.92, 12.263], [8.348, 10.222, 15.381], [3.329, 9.576, 14.681], [2.977, 2.736, 14.618], [7.009, 10.716, 16.627], [5.549, 2.661, 17.77], [8.482, 1.655, 11.05], [0.124, 5.871, 17.304], [0.891, 2.781, 11.166], [3.901, 2.655, 11.128], [7.566, 8.953, 14.518], [4.682, 4.038, 17.781], [2.056, 8.801, 14.117], [9.393, 2.965, 13.872]]}, "run_times": ["melt and quench of 2 cells with the learned potential PET-MAD, 64 runs (164 atoms): 2,217 to 6,527 s each on 4 vCPUs (AMD EPYC, Intel Xeon).", "r²SCAN relaxation, 128 runs (164 atoms): 104 to 839 s each on 16 vCPUs (AMD EPYC, Intel Xeon).", "HSE06 single point, 4 runs (164 atoms): 380 to 562 s each on 16 vCPUs (AMD EPYC)."]}